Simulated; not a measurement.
{"formula": "NaSbO3", "space_group": "Fd-3m", "property": "electronic permittivity and Born charges", "method": {"name": "HSE06 perturbation theory, with the ions held, on the structure from r²SCAN", "program": "dft", "known_error": "In our tests of HSE06 on 19 crystals without moments, the electronic permittivity was typically 2% from the measured one, and at worst 35% too low."}, "notes": ["The indices and the reflectance, at normal incidence, hold well below the gap and above the vibrations, and the polarisability is by Clausius and Mossotti's relation.", "Tensors have x along a and y in the plane of a and b, and a Born tensor is that of the atom at its site's listed position, with a row for each direction of the field.", "The structure's stability wasn't tested in HSE06.", "The values leave out spin–orbit coupling.", "The remaining notes are on the crystal's structure and ground state.", "A real form can lie above another if it is made at high pressure or temperature. DFT can also misrank two forms, as r²SCAN puts rutile above anatase, and hcp Co above bcc.", "The gap in r²SCAN is typically 20 to 30% too narrow, by our tests."], "caution": "The crystal's structure or ground state is in some doubt; see the notes after the results.", "values": {"electronic_permittivity": 3.07, "refractive_index": 1.75, "principal_refractive_indices": [1.752, 1.752, 1.752], "birefringence": 0.0, "reflectance_below_the_gap": 0.075, "electronic_polarisability_Å3_per_formula_unit": 6.58, "electronic_permittivity_tensor": [[3.07, 0, 0], [0, 3.07, 0], [0, 0, 3.07]], "born_charges_e": [{"site": "Na", "mean": 1.11, "tensor": [[1.11, -0.19, -0.19], [-0.19, 1.11, -0.19], [-0.19, -0.19, 1.11]]}, {"site": "Sb", "mean": 4.84, "tensor": [[4.84, 0.46, 0.46], [0.46, 4.84, 0.46], [0.46, 0.46, 4.84]]}, {"site": "O", "mean": -1.98, "tensor": [[-1.63, 0, 0], [0, -2.16, -0.96], [0, -0.96, -2.16]]}]}, "measured": ["Measured on NaSbO3 (R-3): refractive index 1.75 (powder, commercial grade, about 95% pure).", "Measured on NaSbO3 (R-3): size of the birefringence 0.21 (at 589 nm, optically negative, rotary compensator)."], "structure": {"origin_choice": 2, "cell": {"a": 10.261}, "sites": [["Na", "16c", 0, 0, 0], ["Sb", "16d", 0.5, 0.5, 0.5], ["O", "48f", 0.4236, 0.125, 0.125]], "relaxed_in": "r²SCAN", "starting_structure": "a calculated one from the Materials Project"}, "ground_state": {"method": "r²SCAN", "program": "dft", "energy_above_hull_meV_per_atom": 40, "magnetic_order": "none"}, "notes_on_the_results": {"notes": ["The DFT code puts the error of ε∞ from its k-points at 0.034, or 1.1% of its mean, which is within the 5% that we allow.", "The remaining notes are on the crystal's structure and ground state.", "The crystal lies 40 meV per atom above another structure of this formula, a measured one (COD 9005220) in space group R-3."]}, "run_times": {"this_property": ["HSE06 single point (20 atoms, 16 k-points): 29 s on 16 vCPUs (Intel Xeon).", "HSE06 DFPT permittivity and Born charges with their ground state (20 atoms, 16 k-points, 32-point k-mesh for the field's response in a reduced basis, 2×2×2 k-mesh for the exact exchange in that response): 18 min on 16 vCPUs (Intel Xeon).", "Together these used 5.0 vCPU-hours."]}}